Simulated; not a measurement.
{"material": "amorphous SiO₂/largely crystalline HfO₂ with an oxide layer of 75% Ta and 25% Ce", "family": "dipole layers between amorphous silica and largely crystalline hafnia", "design": {"dopant": "Ce", "codopant": "Ta", "share": 75}, "added_cations_1e14_per_cm2": {"Ce": 1.81, "Ta": 5.44}, "method": "Learned potentials made this structure. NEP89 quenched the two films, and PET-MAD relaxed them, and then, with every mass set to 25 u, melted the middle of the stack at 5000 K, held it at 3200 K for 4.5 ps, cooled it to 1400 K in 9 ps and then to 100 K, and relaxed it. r²SCAN at 500 eV (PAW, Γ point, dipole correction) then relaxed it for up to 12 steps, towards 0.12 eV/Å. Atoms tagged 0 stayed where the potentials put them, and those tagged 2 moved as one body. The undoped stacks' and crystalline oxides' values were calculated beforehand in the DFT code, with the same PAW files. A threshold shift is the vacuum step of a blank, which is the same stack with a layer of HfO₂, less this stack's.", "check_against_measurements": "This method missed its check: for six elements, differences between mean shifts were 0.32 V off, where 0.25 was allowed and predicting no change gives 0.44. That supports a large change's direction, and not its size. The other quantities are unchecked. No measured shift was compared for Ce.", "limits": "There is no silicon channel, gate metal or fixed charge, and the layer was put at the interface by hand. The potentials have no explicit long-range electrostatics. PET-MAD's energies favour large dipoles more than r²SCAN's do, so it probably exaggerates differences between layers. The slab's free faces can set its gap. The melt's height is fixed by an assumed volume for each oxide, which the added thickness mostly repeats.", "note": "This is one small glass. Its step scatters from glass to glass by 0.6 to 1.2 V, depending on the layer, so only the mean of many is a prediction. A state's shares are as the DFT code divides it among the atoms, and another division would give other shares.", "zero_of_the_shifts": "The blank only adds HfO₂ to HfO₂, which should shift nothing, yet its vacuum step lies 0.26 ± 0.05 V from that of the stack with no layer, for an unknown cause. So the zero of these shifts is unsure by about that much, and those from the blank were mostly more negative than the measured ones.", "threshold_shift_of_all_cells_V": {"mean": -0.377, "standard_error": 0.063, "cells": 125, "mean_from_the_stack_with_no_layer": -0.113}, "r2SCAN": {"vacuum_step_hafnia_less_silica_eV": -2.017, "slab_gap_eV": 1.769, "highest_filled_state_shares": {"O": 0.94, "Si": 0.04, "Hf": 0.0, "Ce": 0.02, "Ta": 0.0}, "lowest_empty_state_shares": {"O": 0.03, "Si": 0.0, "Hf": 0.0, "Ce": 0.97, "Ta": 0.0}, "threshold_shift_V": 0.871, "largest_force_left_eV_per_angstrom": 0.17, "dopants": {"Ce": {"effective_coordination_number": 4.17, "oxygen_bond_angstrom": 2.175, "share_of_its_oxygens_on_Si": 0.8, "share_of_its_oxygens_on_Hf": 0.2}, "Ta": {"effective_coordination_number": 5.01, "oxygen_bond_angstrom": 1.928, "share_of_its_oxygens_on_Si": 0.3, "share_of_its_oxygens_on_Hf": 0.48}}, "Si_O_Si_bridges": 40, "oxygens_on_one_Si": 16, "O_O_bonds": 0}, "structure_from_the_learned_potentials": {"cell_angstrom": [10.5, 10.5, 30.0], "elements": "O O O O O O O O O Si O O Si Si O Si Si Si O O O O O O O Si O O O O O Si O O O O O O O O O O Si Si Si O Si O O O Si O O O Si Si O O Si Si Si O Si O Si Si O O Si O Si Si O Hf O O Hf Hf Hf O O Hf Hf O O O O Hf O O O O Hf Hf Hf Hf Hf O O O O Hf Hf O O O Hf O Hf O O O Hf Hf O O Hf O O Hf O Hf O O O Hf Hf O O O O O O Hf O O O O O O O O O O Ce O O O O O O O O Ta Ta O O O Ta Ta Ce O O O O Ta Ta O O O O", "tags": "011011101101010001010010001001110010000111001101111111010001000001001111211122121221111211221111112221122222122211212222221212211111221222121111111111111111111111111111111", "positions_angstrom": [[2.528, 2.356, 7.958], [2.722, 7.115, 11.112], [9.772, 0.557, 10.66], [9.384, 2.866, 5.685], [2.814, 2.645, 12.941], [10.268, 5.669, 12.312], [0.339, 3.816, 13.954], [5.701, 1.542, 8.343], [3.99, 1.878, 10.553], [2.442, 8.206, 9.969], [9.777, 0.232, 5.955], [9.066, 8.589, 10.626], [1.121, 2.605, 8.732], [0.041, 1.76, 11.415], [4.651, 5.591, 5.416], [5.046, 5.304, 8.57], [5.757, 1.38, 6.731], [10.067, 9.645, 9.933], [10.267, 6.33, 7.771], [7.804, 4.827, 12.094], [6.161, 8.542, 8.073], [0.676, 4.146, 8.576], [1.37, 9.714, 18.161], [8.3, 8.687, 6.404], [2.06, 7.514, 8.556], [2.782, 2.344, 6.34], [5.021, 1.155, 12.799], [6.246, 7.569, 5.63], [6.214, 5.723, 7.538], [0.577, 6.317, 14.844], [1.138, 9.226, 10.14], [7.717, 8.646, 11.484], [2.756, 3.814, 5.652], [6.211, 10.37, 6.256], [6.539, 2.152, 10.868], [10.495, 1.789, 7.891], [9.468, 9.701, 8.41], [2.093, 6.323, 6.246], [4.251, 1.66, 6.117], [3.912, 8.95, 9.637], [1.204, 2.156, 10.288], [6.411, 8.428, 10.582], [6.706, 8.83, 6.576], [8.045, 3.649, 6.272], [0.016, 9.532, 17.285], [5.708, 6.454, 12.274], [3.29, 5.213, 6.234], [7.377, 9.948, 12.347], [2.701, 0.059, 12.241], [4.924, 6.576, 9.541], [3.538, 1.453, 12.106], [5.277, 3.98, 9.498], [5.374, 3.778, 12.625], [8.003, 7.465, 12.597], [1.117, 7.121, 7.285], [7.151, 6.088, 12.855], [1.428, 1.684, 5.691], [7.371, 4.934, 5.444], [9.78, 4.975, 8.537], [9.283, 4.669, 11.487], [6.162, 5.963, 5.933], [6.855, 2.518, 6.295], [9.676, 9.382, 6.839], [8.59, 4.231, 7.712], [10.389, 1.69, 6.259], [5.335, 8.186, 9.432], [3.717, 4.89, 7.764], [0.492, 8.458, 6.594], [6.164, 2.383, 12.468], [9.221, 5.277, 9.993], [5.362, 2.337, 9.758], [0.743, 5.334, 13.559], [3.504, 9.162, 24.584], [1.592, 5.59, 16.688], [10.296, 2.783, 19.805], [2.874, 8.387, 20.365], [1.755, 2.762, 24.154], [1.756, 8.011, 24.152], [6.126, 5.626, 15.933], [7.007, 6.722, 24.521], [1.637, 4.021, 18.287], [3.504, 5.347, 23.054], [5.255, 8.01, 24.153], [0.149, 9.864, 15.692], [2.808, 7.162, 16.464], [0.51, 2.385, 16.233], [10.195, 7.842, 20.104], [0.009, 0.097, 23.053], [9.334, 10.112, 18.326], [7.216, 1.808, 13.542], [0.003, 3.912, 24.578], [5.254, 9.477, 22.765], [1.826, 10.281, 19.982], [5.16, 4.984, 20.095], [4.928, 8.86, 20.624], [10.098, 3.265, 17.749], [9.424, 6.537, 18.401], [5.434, 7.624, 16.505], [0.006, 6.723, 24.52], [3.507, 1.472, 24.527], [1.756, 4.226, 22.762], [5.416, 1.589, 20.34], [1.504, 6.828, 20.414], [8.758, 9.481, 22.761], [1.758, 1.5, 22.572], [8.759, 6.752, 22.566], [8.755, 2.76, 24.147], [0.006, 9.164, 24.578], [8.65, 3.691, 20.627], [7.002, 3.91, 24.574], [5.252, 1.498, 22.566], [7.006, 1.471, 24.518], [8.866, 9.43, 20.118], [1.819, 3.466, 20.123], [5.255, 6.749, 22.569], [5.47, 5.494, 18.16], [5.254, 2.761, 24.148], [8.755, 4.229, 22.759], [8.761, 1.501, 22.565], [0.005, 5.346, 23.052], [1.758, 6.748, 22.569], [7.006, 0.094, 23.052], [7.173, 2.441, 20.393], [3.505, 3.913, 24.58], [2.54, 4.076, 15.67], [7.004, 5.346, 23.052], [3.505, 0.095, 23.058], [1.113, 6.468, 18.526], [6.97, 5.026, 20.976], [7.847, 9.418, 14.93], [3.16, 5.398, 20.746], [3.867, 0.133, 20.869], [1.758, 9.475, 22.76], [8.757, 8.013, 24.149], [6.832, 10.124, 20.871], [3.505, 6.721, 24.524], [0.006, 1.471, 24.524], [5.253, 4.227, 22.758], [7.866, 7.818, 19.229], [7.006, 9.162, 24.578], [0.278, 5.14, 20.936], [2.151, 1.626, 19.606], [5.947, 3.665, 16.131], [0.022, 10.382, 20.904], [3.957, 5.389, 11.982], [9.644, 3.108, 11.48], [7.391, 5.903, 14.448], [5.132, 9.191, 14.294], [2.519, 8.584, 14.171], [7.611, 6.521, 17.125], [5.366, 7.024, 20.034], [9.986, 7.968, 17.049], [0.479, 1.262, 12.901], [6.542, 2.1, 16.923], [3.973, 7.812, 15.119], [10.476, 9.015, 13.238], [6.17, 0.751, 15.769], [10.112, 5.107, 16.936], [6.203, 7.424, 18.286], [1.486, 10.133, 13.696], [9.436, 8.056, 14.74], [2.287, 5.382, 13.139], [5.501, 1.576, 18.362], [4.235, 3.177, 20.254], [5.459, 9.137, 18.741], [6.558, 10.427, 14.014], [1.677, 2.706, 14.737], [2.264, 0.862, 14.909], [8.32, 2.335, 17.357], [4.583, 6.142, 14.582], [8.731, 4.695, 18.959]]}, "structure_after_r2SCAN": {"cell_angstrom": [10.5, 10.5, 30.0], "elements": "O O O O O O O O O Si O O Si Si O Si Si Si O O O O O O O Si O O O O O Si O O O O O O O O O O Si Si Si O Si O O O Si O O O Si Si O O Si Si Si O Si O Si Si O O Si O Si Si O Hf O O Hf Hf Hf O O Hf Hf O O O O Hf O O O O Hf Hf Hf Hf Hf O O O O Hf Hf O O O Hf O Hf O O O Hf Hf O O Hf O O Hf O Hf O O O Hf Hf O O O O O O Hf O O O O O O O O O O Ce O O O O O O O O Ta Ta O O O Ta Ta Ce O O O O Ta Ta O O O O", "tags": "011011101101010001010010001001110010000111001101111111010001000001001111211122121221111211221111112221122222122211212222221212211111221222121111111111111111111111111111111", "positions_angstrom": [[2.528, 2.356, 7.958], [2.733, 7.189, 11.091], [9.775, 0.644, 10.603], [9.384, 2.866, 5.685], [2.859, 2.798, 12.96], [10.354, 5.762, 12.258], [0.454, 3.962, 13.939], [5.701, 1.542, 8.343], [4.017, 1.955, 10.578], [2.444, 8.262, 9.938], [9.777, 0.232, 5.955], [9.089, 8.673, 10.631], [1.121, 2.605, 8.732], [0.038, 1.835, 11.382], [4.651, 5.591, 5.416], [5.046, 5.304, 8.57], [5.757, 1.38, 6.731], [10.087, 9.712, 9.916], [10.267, 6.33, 7.771], [7.873, 4.938, 12.165], [6.161, 8.542, 8.073], [0.676, 4.146, 8.576], [1.372, 10.038, 17.96], [8.3, 8.687, 6.404], [2.06, 7.514, 8.556], [2.782, 2.344, 6.34], [5.077, 1.295, 12.816], [6.246, 7.569, 5.63], [6.214, 5.723, 7.538], [0.649, 6.48, 14.768], [1.164, 9.308, 10.098], [7.723, 8.741, 11.451], [2.756, 3.814, 5.652], [6.211, 10.37, 6.256], [6.584, 2.2, 10.827], [10.495, 1.789, 7.891], [9.468, 9.701, 8.41], [2.093, 6.323, 6.246], [4.251, 1.66, 6.117], [3.92, 8.983, 9.593], [1.235, 2.21, 10.298], [6.414, 8.462, 10.572], [6.706, 8.83, 6.576], [8.045, 3.649, 6.272], [0.011, 9.853, 17.098], [5.724, 6.534, 12.32], [3.29, 5.213, 6.234], [7.373, 10.056, 12.288], [2.728, 0.21, 12.302], [4.929, 6.586, 9.543], [3.575, 1.583, 12.149], [5.29, 4.0, 9.499], [5.442, 3.881, 12.551], [8.033, 7.57, 12.562], [1.117, 7.121, 7.285], [7.181, 6.207, 12.878], [1.428, 1.684, 5.691], [7.371, 4.934, 5.444], [9.78, 4.975, 8.537], [9.32, 4.76, 11.49], [6.162, 5.963, 5.933], [6.855, 2.518, 6.295], [9.676, 9.382, 6.839], [8.59, 4.231, 7.712], [10.389, 1.69, 6.259], [5.337, 8.204, 9.425], [3.717, 4.89, 7.764], [0.492, 8.458, 6.594], [6.225, 2.49, 12.414], [9.212, 5.32, 9.984], [5.379, 2.356, 9.746], [0.844, 5.471, 13.503], [3.434, 9.776, 24.407], [1.619, 5.834, 16.622], [10.2, 3.232, 19.843], [2.834, 8.762, 20.222], [1.685, 3.376, 23.977], [1.685, 8.625, 23.974], [6.162, 5.904, 15.955], [6.936, 7.336, 24.343], [1.594, 4.37, 18.284], [3.434, 5.961, 22.876], [5.185, 8.624, 23.975], [0.174, 10.148, 15.503], [2.837, 7.388, 16.476], [0.535, 2.666, 16.275], [10.316, 8.419, 19.932], [-0.062, 0.711, 22.876], [9.339, 10.477, 18.123], [7.313, 1.947, 13.465], [-0.068, 4.526, 24.4], [5.183, 10.091, 22.587], [1.731, 10.588, 19.806], [5.227, 5.168, 20.026], [4.784, 9.113, 20.588], [10.09, 3.615, 17.742], [9.44, 6.912, 18.314], [5.42, 7.929, 16.581], [-0.064, 7.337, 24.343], [3.436, 2.086, 24.349], [1.685, 4.84, 22.585], [5.325, 1.9, 20.137], [1.508, 7.166, 20.234], [8.687, 10.095, 22.583], [1.687, 2.114, 22.395], [8.688, 7.366, 22.389], [8.685, 3.374, 23.97], [-0.064, 9.778, 24.401], [8.519, 4.186, 20.522], [6.932, 4.525, 24.396], [5.181, 2.112, 22.389], [6.936, 2.085, 24.34], [8.882, 9.885, 19.942], [1.834, 3.727, 20.087], [5.185, 7.363, 22.391], [5.617, 5.689, 18.11], [5.183, 3.375, 23.97], [8.684, 4.843, 22.582], [8.69, 2.115, 22.387], [-0.066, 5.96, 22.875], [1.687, 7.362, 22.392], [6.935, 0.708, 22.874], [6.694, 3.372, 20.188], [3.435, 4.528, 24.402], [2.648, 4.281, 15.716], [6.934, 5.96, 22.875], [3.435, 0.71, 22.88], [1.077, 6.827, 18.377], [7.012, 5.716, 20.85], [7.901, 9.531, 14.866], [3.14, 5.804, 20.652], [3.769, 0.522, 20.712], [1.688, 10.089, 22.583], [8.686, 8.627, 23.971], [6.836, 10.889, 20.72], [3.434, 7.335, 24.347], [-0.065, 2.086, 24.346], [5.182, 4.841, 22.58], [7.9, 8.192, 19.224], [6.935, 9.776, 24.4], [0.099, 5.741, 20.798], [1.998, 1.932, 19.409], [6.035, 3.934, 15.943], [-0.047, 10.916, 20.743], [4.0, 5.442, 11.876], [9.666, 3.195, 11.474], [7.461, 6.122, 14.475], [5.179, 9.421, 14.316], [2.542, 8.784, 14.188], [7.637, 6.891, 17.101], [5.189, 7.279, 19.883], [9.972, 8.296, 16.908], [0.454, 1.337, 12.864], [6.582, 2.405, 16.821], [4.002, 8.07, 15.14], [10.558, 9.089, 13.163], [6.376, 0.97, 15.735], [10.108, 5.421, 16.86], [6.233, 7.726, 18.302], [1.455, 10.322, 13.735], [9.459, 8.154, 14.616], [2.397, 5.528, 13.143], [5.408, 1.95, 18.184], [4.024, 3.482, 20.172], [5.52, 9.467, 18.818], [6.638, 10.595, 13.98], [1.774, 2.906, 14.818], [2.308, 1.067, 14.944], [8.3, 2.665, 17.438], [4.646, 6.406, 14.647], [8.697, 5.08, 18.836]]}, "run_times": ["melt and quench of 2 cells with the learned potential PET-MAD, 64 runs (171 atoms): 2,213 to 5,624 s each on 4 vCPUs (AMD EPYC, Intel Xeon).", "r²SCAN relaxation, 128 runs (171 atoms): 453 to 12,162 s each on 16 vCPUs (AMD EPYC, Intel Xeon).", "HSE06 single point, 4 runs (171 atoms): 829 to 1,451 s each on 16 vCPUs (Intel Xeon)."]}